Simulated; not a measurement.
{"formula": "Rh2ZnAl", "space_group": "Fm-3m", "property": "Bader charges", "method": {"name": "r²SCAN, with Bader's analysis of the density", "program": "our DFT code", "known_error": "In our tests on over 100 crystals, our DFT code's and VASP's mean charges of an element differed by 0.01 e in the median, and by about 0.3 e at most, in perchlorates, where our DFT code's match a calculation with all the electrons."}, "notes": ["A Bader charge is not an oxidation state: in a salt it's usually smaller, and in an alloy it also counts how the atoms share the space.", "Our own script averages the atoms' charges, and gives any maximum of the density on a bond between two like atoms of a non-metal or metalloid to those atoms.", "Electrons between the atoms, as in an electride, count as an atom's unless the density has a maximum there."], "structure": {"cell": {"a": 5.956}, "sites": [["Rh", "8c", 0.25, 0.25, 0.25], ["Zn", "4a", 0, 0, 0], ["Al", "4b", 0.5, 0.5, 0.5]], "relaxed_in": "r²SCAN", "starting_structure": "a calculated one from the Open Quantum Materials Database"}, "values": {"mean_charges_e": {"Rh": -1.24, "Zn": 0.47, "Al": 2.02}, "mean_basin_volumes_Å3": {"Rh": 18.6, "Zn": 10.2, "Al": 5.3}}, "ground_state": {"method": "r²SCAN", "program": "our DFT code", "energy_above_hull_meV_per_atom": 7, "magnetic_order": "none"}, "notes_on_the_results": {"notes": ["The remaining notes are on the crystal's structure and ground state.", "The crystal lies 7 meV per atom above another structure of this formula, one from OQMD in space group P4/mmm."]}, "run_times": {"this_property": ["Our DFT code, r²SCAN single point with Bader charges (4 atoms, 16×16×16 k-mesh): 8 s on 4 vCPUs (AMD EPYC)."]}}